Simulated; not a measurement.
{"subject": "A step of wet etching: the Si–C bond of Si(OH)F₂–CH₃, attacked in water by H₃PO₄, with 3 further water molecules", "context": "The cluster is a free molecule that stands for one site of a low-k organosilicate, with no lattice to hold it. The etchant is met in hot phosphoric acid. Clusters and etchants are crossed systematically, so this needn't be a workable etch, and one step's rate isn't a film's etch rate.", "cluster_smiles": "O[Si:1](F)(F)[CH3:2]", "etchant_smiles": "[OH:3]P(O)(O)=O", "numbered_atoms": "1 is the centre, 2 leaves it, and 3 or an atom like it attacks. Protons on N, O, S and halogens are free to move, so the names are of the starting forms.", "total_charge": 0, "method": {"search": "A learned potential (OrbMol-v2), with a correction for the solvent that we fitted to DFT, searched at random for the complexes, intermediates and saddles, with protons passing directly or by way of the other molecules. It kept only paths on which the named etchant breaks the named bond, though a water may bind the centre too, and which leave the cluster's other bonds whole. So an attack by another of the molecules, on another bond or on a capping group may be faster. Most of that search ran on a quicker network that we taught to copy the potential, which then refined the lowest. All structures are closed shells, so no path by way of radicals, or of the solid's own electrons and holes, was searched.", "structures_and_vibrations": "B3LYP-D4 in PySCF, in a C-PCM continuum of water with SMD's radii (but at least 2 Å for metals), then converged the lowest candidates, followed each saddle downhill to both its ends by relaxations in short steps, and gave the vibrations, by differences of its forces. Its basis is def2-SVP on H to F, and def2-TZVP on heavier atoms without the main groups' f functions, with diffuse functions on N, chalcogens and halogens. Every structure, vibration and energy here is from DFT or beyond. ", "energies": "Final energies are single points by PySCF, in the def2-TZVPD basis with density fitting, in SMD's continuum of water at 25 °C, with SMD18's radii for Br and I and at least 2 Å for each metal. Elements past Kr have def2's scalar-relativistic core potentials, and there is no other relativity, no spin–orbit coupling and no counterpoise correction. The second continuum is C-PCM, with 1.2 times the van der Waals radii (1.32 Å for H, and at least 2.4 Å for metals) and no surface tensions. The values in a vacuum are on the same structures. There most ions with two or more negative charges don't bind their last electrons, which only the basis holds in. CCSD(T) is a composite estimate of its basis limit in a vacuum, with ωB97M-V's solvation energy added: Hartree–Fock in quadruple zeta, MP2's correlation extrapolated from triple and quadruple zeta (both by PySCF), and Psi4's DLPNO-CCSD(T) less its local MP2 in triple zeta, with its normal cut-offs, but for a tight one on pairs and looser ones on triples. The bases are jun-cc-pV(n+d)Z for H, B to F and Al to Cl, cc-pwCVnZ for the d block, and aug-cc-pwCVnZ less its highest diffuse shell for the heavier p block, with core potentials from Cu on. The d block's outer cores and the heavier p block's d shells are correlated, and other cores are frozen. On 14 small reactions of ours, the local approximation was 0.014 eV (0.6% of their mean size) from canonical CCSD(T) on average, and at most 0.04 eV (3%), and bound every complex a little too weakly.", "charges_and_bond_orders": "Charges, Wiberg's bond orders (both in intrinsic atomic orbitals) and frontier levels are ωB97M-V's in SMD. Atoms are numbered by their lines in that point's own structure, and angles are in degrees.", "free_energies": "A free energy adds to each method's energy the zero-point and thermal terms of a rigid rotor and harmonic oscillator, with Grimme's free-rotor entropy for soft modes, at 1 mol/L. Each state is the lowest arrangement that was found for it, with no symmetry number or entropy of conformers, so values are for one bond. Changes of conformer and of hydrogen bonds, the moves of protons away from an intermediate's centre or within the reactants' and products' complexes, and a metal's uptake of water are all taken to be fast.", "barriers_and_rates": "The barrier is the largest rise in free energy along the path, from the separate reactants, their complex, or any intermediate that is reached before that rise's top. B3LYP-D4, with estimated thermal terms, judges which minima off the path are so reached. But where such a minimum seemed deep enough to raise the barrier, and its way in lay within about 30 kJ/mol of that top, ωB97M-V at 25 °C settles it for all methods. Every method's barrier is along the path that is lowest by ωB97M-V, which needn't be its own lowest. Rates are Eyring's, with no tunnelling or recrossing. The continuum is that of pure water at 25 °C at every temperature, which is a rough stand-in for a hot or concentrated bath, and its own entropy is counted in the energy. Bringing molecules together costs a gas's entropy here, so a barrier from the separate reactants probably grows too fast with temperature, by roughly 15 kJ/mol in 100 K, and these rates give no reliable activation energy."}, "known_errors": "These calculations missed their check against measurements, in every method. On 31 measured rates of molecules in water, ωB97M-V's barriers are 13 kJ/mol (17%) off on average, which is over a hundredfold in rate. It orders 49 of 53 clearly different pairs of molecules' rates rightly, but its differences are about as far off as the measured ones are large. Against 19 etch rates of Si, Ge and their compounds, each taken as one site's barrier, it's 27 kJ/mol (30%) off, and orders only 16 of 21 clear pairs rightly, so it doesn't predict selectivities. Its 22 activation energies are 30 kJ/mol (51%) too low on average. No molecule tested an oxidation, fluoride's attack on Si, or any bond of Si or Ge but Si–O, and nothing tested HfO₂, ZrO₂, a low-k film or any III–V compound but AlN. In our own tests, three new searches in place of the one, with an earlier and less thorough way of following them up, moved 102 barriers by 4 kJ/mol (6%) on average, 13 of them by over 10, and by at most 26. Converging and vibrating the structures again in a triple-zeta basis on every atom moved 21 smaller cases' barriers by 1.2 kJ/mol (1.4%) on average, and by at most 4. The forces leave out the grid's response. Adding it, on a finer grid, moved 34 structures' free energies by 0.3 kJ/mol on average (0.4% of a typical barrier), and by at most 3.", "separate_reactants": {"about": "The zero of every level is the cluster alone at 1 mol/L, and the etchant together with its waters at 1 mol/L, each in the continuum.", "cluster": {"centre": "Si2", "centre's_charge": 1.98, "centre's_neighbours": [{"atoms": "Si2–C1", "group": "CH₃, which leaves", "length_ang": 1.822, "bond_order": 0.84, "charge": -0.96}, {"atoms": "Si2–O3", "group": "OH", "length_ang": 1.622, "bond_order": 0.8, "charge": -0.91, "hydrogen_bonds_accepted": 0, "angle_from_the_leaving_atom": 112}, {"atoms": "Si2–F4", "group": "F", "length_ang": 1.613, "bond_order": 0.63, "charge": -0.59, "hydrogen_bonds_accepted": 0, "angle_from_the_leaving_atom": 112}, {"atoms": "Si2–F5", "group": "F", "length_ang": 1.613, "bond_order": 0.63, "charge": -0.59, "hydrogen_bonds_accepted": 0, "angle_from_the_leaving_atom": 112}], "highest_filled_eV": -12.235, "lowest_empty_eV": 0.772}, "etchant_with_its_waters": {"molecules": "H₃PO₄ + 3 H₂O", "highest_filled_eV": -11.023, "imaginary_modes_counted_as_real_per_cm": ["14i"]}}, "mechanism": "associative: the centre takes a new group, and the bond breaks afterwards", "lowest_path_found": [{"point": "the reactants' complex", "molecules": "SiCH₄OF₂ + H₃PO₄ + 3 H₂O", "free_energy_at_25_C_kJ_per_mol": {"ωB97M-V": 21.4, "PBE0-D3(BJ)": 13.6, "r²SCAN-D4": 11.7, "LC-ωPBE-D3(BJ)": 20.2, "ωB97M-V in C-PCM": 16.0}, "energy_without_thermal_terms_by_ωB97M-V_kJ_per_mol": -37.2, "centre": "Si2", "centre's_charge": 1.96, "centre's_neighbours": [{"atoms": "Si2–C5", "group": "CH₃, which leaves", "length_ang": 1.826, "bond_order": 0.83, "charge": -0.96}, {"atoms": "Si2–O1", "group": "OH", "length_ang": 1.619, "bond_order": 0.8, "charge": -0.91, "hydrogen_bonds_accepted": 1, "angle_from_the_leaving_atom": 117}, {"atoms": "Si2–F3", "group": "F", "length_ang": 1.614, "bond_order": 0.63, "charge": -0.58, "hydrogen_bonds_accepted": 0, "angle_from_the_leaving_atom": 111}, {"atoms": "Si2–F4", "group": "F", "length_ang": 1.612, "bond_order": 0.63, "charge": -0.58, "hydrogen_bonds_accepted": 0, "angle_from_the_leaving_atom": 111}]}, {"point": "saddle 1", "what": "Between the two ends of its descents, Si2–O10 forms.", "unstable_mode_per_cm": "139i", "that_mode_mostly_changes": ["Si2–O10"], "free_energy_at_25_C_kJ_per_mol": {"ωB97M-V": 44.8, "PBE0-D3(BJ)": 45.6, "r²SCAN-D4": 42.1, "LC-ωPBE-D3(BJ)": 48.1, "ωB97M-V in C-PCM": 40.9}, "energy_without_thermal_terms_by_ωB97M-V_kJ_per_mol": -15.6, "centre": "Si2", "centre's_charge": 1.91, "centre's_neighbours": [{"atoms": "Si2–C5", "group": "CH₃, which leaves", "length_ang": 1.838, "bond_order": 0.83, "charge": -0.93}, {"atoms": "Si2–O1", "group": "OH", "length_ang": 1.665, "bond_order": 0.71, "charge": -0.85, "hydrogen_bonds_accepted": 2, "angle_from_the_leaving_atom": 122}, {"atoms": "Si2–F3", "group": "F", "length_ang": 1.65, "bond_order": 0.58, "charge": -0.61, "hydrogen_bonds_accepted": 0, "angle_from_the_leaving_atom": 103}, {"atoms": "Si2–F4", "group": "F", "length_ang": 1.626, "bond_order": 0.61, "charge": -0.57, "hydrogen_bonds_accepted": 1, "angle_from_the_leaving_atom": 118}, {"atoms": "Si2–O10", "group": "O(P)", "length_ang": 2.294, "bond_order": 0.21, "charge": -1.02, "hydrogen_bonds_accepted": 0, "angle_from_the_leaving_atom": 82}]}, {"point": "intermediate 1", "what": "an adduct", "molecules": "SiCH₇PO₅F₂ + 3 H₂O", "free_energy_at_25_C_kJ_per_mol": {"ωB97M-V": 40.7, "PBE0-D3(BJ)": 38.0, "r²SCAN-D4": 34.6, "LC-ωPBE-D3(BJ)": 39.6, "ωB97M-V in C-PCM": 35.1}, "energy_without_thermal_terms_by_ωB97M-V_kJ_per_mol": -22.5, "centre": "Si2", "centre's_charge": 1.88, "centre's_neighbours": [{"atoms": "Si2–C5", "group": "CH₃, which leaves", "length_ang": 1.854, "bond_order": 0.8, "charge": -0.93}, {"atoms": "Si2–O1", "group": "OH", "length_ang": 1.693, "bond_order": 0.67, "charge": -0.85, "hydrogen_bonds_accepted": 2, "angle_from_the_leaving_atom": 123}, {"atoms": "Si2–F3", "group": "F", "length_ang": 1.698, "bond_order": 0.52, "charge": -0.65, "hydrogen_bonds_accepted": 0, "angle_from_the_leaving_atom": 97}, {"atoms": "Si2–F4", "group": "F", "length_ang": 1.652, "bond_order": 0.58, "charge": -0.57, "hydrogen_bonds_accepted": 1, "angle_from_the_leaving_atom": 119}, {"atoms": "Si2–O10", "group": "O(P)", "length_ang": 1.896, "bond_order": 0.41, "charge": -0.98, "hydrogen_bonds_accepted": 0, "angle_from_the_leaving_atom": 89}]}, {"point": "saddle 2", "what": "Between the two ends of its descents, Si2–C5 breaks, H18 moves from O6 to O13 and H25 moves from O13 to C5.", "unstable_mode_per_cm": "1224i", "that_mode_mostly_changes": ["O13–H25", "C5–H25"], "free_energy_at_25_C_kJ_per_mol": {"ωB97M-V": 166.0, "PBE0-D3(BJ)": 159.8, "r²SCAN-D4": 145.2, "LC-ωPBE-D3(BJ)": 164.3, "ωB97M-V in C-PCM": 169.0}, "energy_without_thermal_terms_by_ωB97M-V_kJ_per_mol": 99.9, "centre": "Si2", "centre's_charge": 1.93, "centre's_neighbours": [{"atoms": "Si2–C5", "group": "CH₄, which leaves", "length_ang": 2.024, "bond_order": 0.47, "charge": -0.88}, {"atoms": "Si2–O1", "group": "OH", "length_ang": 1.668, "bond_order": 0.72, "charge": -0.88, "hydrogen_bonds_accepted": 1, "angle_from_the_leaving_atom": 123}, {"atoms": "Si2–F3", "group": "F", "length_ang": 1.675, "bond_order": 0.52, "charge": -0.63, "hydrogen_bonds_accepted": 0, "angle_from_the_leaving_atom": 86}, {"atoms": "Si2–F4", "group": "F", "length_ang": 1.676, "bond_order": 0.53, "charge": -0.63, "hydrogen_bonds_accepted": 0, "angle_from_the_leaving_atom": 86}, {"atoms": "Si2–O10", "group": "O(P)", "length_ang": 1.683, "bond_order": 0.63, "charge": -0.97, "hydrogen_bonds_accepted": 0, "angle_from_the_leaving_atom": 124}], "other_changing_bonds": [{"atoms": "C5–H25", "length_ang": 1.329, "bond_order": 0.46}, {"atoms": "O13–H25", "length_ang": 1.333, "bond_order": 0.32}]}, {"point": "the products' complex", "molecules": "SiH₃PO₅F₂ + CH₄ + 3 H₂O", "free_energy_at_25_C_kJ_per_mol": {"ωB97M-V": -48.0, "PBE0-D3(BJ)": -46.6, "r²SCAN-D4": -57.7, "LC-ωPBE-D3(BJ)": -43.9, "ωB97M-V in C-PCM": -47.9}, "energy_without_thermal_terms_by_ωB97M-V_kJ_per_mol": -103.1, "centre": "Si2", "centre's_charge": 2.08, "centre's_neighbours": [{"atoms": "Si2–C5", "group": "CH₄, which leaves", "length_ang": 3.799, "bond_order": 0, "charge": -0.67}, {"atoms": "Si2–O1", "group": "OH", "length_ang": 1.598, "bond_order": 0.82, "charge": -0.91, "hydrogen_bonds_accepted": 1}, {"atoms": "Si2–F3", "group": "F", "length_ang": 1.588, "bond_order": 0.66, "charge": -0.57, "hydrogen_bonds_accepted": 0}, {"atoms": "Si2–F4", "group": "F", "length_ang": 1.594, "bond_order": 0.65, "charge": -0.57, "hydrogen_bonds_accepted": 0}, {"atoms": "Si2–O8", "group": "O(P)", "length_ang": 1.619, "bond_order": 0.71, "charge": -0.98, "hydrogen_bonds_accepted": 0}]}], "barrier": {"at_25_C_kJ_per_mol": {"ωB97M-V": 166.0, "PBE0-D3(BJ)": 159.8, "r²SCAN-D4": 145.2, "LC-ωPBE-D3(BJ)": 164.3, "ωB97M-V in C-PCM": 169.0}, "range_over_the_methods_kJ_per_mol": 23.8, "that_range_as_percent_of_ωB97M-V's_barrier": 14, "by_ωB97M-V_it_runs": "from the separate reactants to saddle 2", "its_parts_by_ωB97M-V_kJ_per_mol": {"energy_in_a_vacuum": 39.7, "the_continuum": 60.2, "zero_point_energy": 4.4, "thermal_enthalpy": -6.4, "minus_T_times_entropy": 68.1}, "the_same_rise_by_the_structures'_B3LYP-D4_kJ_per_mol": 170.7}, "rates": [{"celsius": 25, "barrier_by_ωB97M-V_kJ_per_mol": 166.0, "log10_of_the_rate_per_second_with_1_mol_per_L_of_etchant": {"ωB97M-V": -16.3, "PBE0-D3(BJ)": -15.2, "r²SCAN-D4": -12.6, "LC-ωPBE-D3(BJ)": -16.0, "ωB97M-V in C-PCM": -16.8}, "log10_of_the_dilute_rate_constant_from_the_separate_reactants_by_ωB97M-V_L_per_mol_s": -16.3}, {"celsius": 80, "barrier_by_ωB97M-V_kJ_per_mol": 178.3, "log10_of_the_rate_per_second_with_1_mol_per_L_of_etchant": {"ωB97M-V": -13.5, "PBE0-D3(BJ)": -12.6, "r²SCAN-D4": -10.4, "LC-ωPBE-D3(BJ)": -13.3, "ωB97M-V in C-PCM": -14.0}}, {"celsius": 160, "barrier_by_ωB97M-V_kJ_per_mol": 196.2, "log10_of_the_rate_per_second_with_1_mol_per_L_of_etchant": {"ωB97M-V": -10.7, "PBE0-D3(BJ)": -9.9, "r²SCAN-D4": -8.2, "LC-ωPBE-D3(BJ)": -10.5, "ωB97M-V in C-PCM": -11.1}}], "net_reaction": {"about": "That bond's reaction with the neutral reagent, between separate molecules in the continuum with no explicit water, each at 1 mol/L but for water, which is pure. Against eight measured equilibria, ωB97M-V's net reactions are 28 kJ/mol (109%) too favourable for the four in which HF replaces a borate's OH, and 6 (47%) off on average for the rest.", "smiles": "C[Si](O)(F)F + O=P(O)(O)O >> C + O=P(O)(O)O[Si](O)(F)F", "free_energy_at_25_C_kJ_per_mol": {"ωB97M-V": -66.2, "PBE0-D3(BJ)": -61.8, "r²SCAN-D4": -71.0, "LC-ωPBE-D3(BJ)": -63.1, "CCSD(T)": -71.4, "ωB97M-V in C-PCM": -74.2}, "energy_without_thermal_terms_by_ωB97M-V_kJ_per_mol": -74.1}, "other_saddles_or_held_points": {"about": "These are the structures' own B3LYP-D4 energies, with no thermal terms, above the reactants' complex. None is on the paths above.", "list": [{"between": ["the reactants' complex", "the products' complex"], "is_a_saddle": true, "energy_kJ_per_mol": 169.7, "changing_bonds_ang": ["Si–C 2.04", "C–H 1.32", "O–H 1.33"]}]}, "starts_in_the_search": 8625, "series": ["Si–CH₃, with OH or F on the centre, in which what changes is the number of F groups on the centre", "Si(OH)F₂–CH₃ with each etchant"], "structures_ang": {"the separate cluster": ["C -0.295 -0.477 1.139", "Si 0.006 0.411 -0.424", "O 0.866 -0.481 -1.469", "F 0.760 1.815 -0.174", "F -1.375 0.869 -1.122", "H -0.881 0.151 1.828", "H 0.661 -0.735 1.622", "H -0.852 -1.408 0.948", "H 1.111 -0.146 -2.347"], "the reactants' complex": ["O -0.852 1.285 -0.983", "Si -2.233 0.479 -1.235", "F -1.883 -0.942 -1.916", "F -2.994 1.257 -2.424", "C -3.323 0.249 0.213", "O -0.076 -1.280 1.266", "P 0.526 -0.029 1.983", "O 2.081 -0.170 2.005", "O 0.054 -0.153 3.486", "O 0.045 1.274 1.443", "O 1.143 -2.121 -0.809", "O 3.339 0.747 -0.007", "O 1.531 0.302 -1.985", "H -0.495 1.327 -0.037", "H -3.608 1.227 0.632", "H -4.237 -0.293 -0.076", "H -2.800 -0.327 0.991", "H 0.410 -1.626 0.423", "H 0.674 0.740 -1.774", "H 0.285 -0.986 3.936", "H 0.574 -2.695 -1.344", "H 1.303 -1.314 -1.361", "H 2.728 0.667 -0.783", "H 3.519 1.695 0.088", "H 1.701 0.467 -2.925", "H 2.590 0.220 1.192"], "saddle 1": ["O 1.340 0.085 -1.225", "Si -0.125 0.608 -1.819", "F 0.369 0.931 -3.360", "F -0.460 2.152 -1.435", "C -1.529 -0.550 -2.074", "O -0.246 -0.577 2.748", "P 0.021 0.512 1.673", "O 1.582 0.554 1.399", "O -0.349 1.817 2.446", "O -0.708 0.319 0.381", "O 0.209 -2.960 1.998", "O -0.464 3.858 0.862", "O 1.539 -2.627 -0.326", "H 2.093 0.177 -1.832", "H -1.686 -0.736 -3.146", "H -2.450 -0.135 -1.641", "H -1.323 -1.506 -1.570", "H -0.075 -1.555 2.447", "H 1.760 0.392 0.436", "H -0.401 2.652 1.862", "H 0.666 -2.881 1.116", "H -0.619 -3.432 1.821", "H -0.512 3.423 -0.009", "H -1.293 4.358 0.942", "H 1.448 -1.705 -0.642", "H 1.211 -3.175 -1.056"], "intermediate 1": ["O 1.393 0.076 -1.134", "Si -0.166 0.572 -1.567", "F 0.329 0.859 -3.166", "F -0.505 2.179 -1.386", "C -1.539 -0.610 -1.959", "O -0.317 -0.573 2.615", "P 0.067 0.546 1.629", "O 1.629 0.560 1.427", "O -0.351 1.840 2.371", "O -0.590 0.393 0.272", "O 0.116 -2.917 1.878", "O -0.458 3.873 0.837", "O 1.595 -2.631 -0.335", "H 2.053 0.164 -1.840", "H -1.667 -0.763 -3.040", "H -2.486 -0.243 -1.534", "H -1.331 -1.582 -1.485", "H -0.141 -1.572 2.304", "H 1.846 0.382 0.467", "H -0.395 2.693 1.790", "H 0.640 -2.853 1.029", "H -0.717 -3.353 1.641", "H -0.533 3.434 -0.033", "H -1.280 4.379 0.942", "H 1.531 -1.698 -0.634", "H 1.278 -3.157 -1.086"], "saddle 2": ["O 1.457 0.176 1.743", "Si 0.582 1.008 0.592", "F 1.671 0.550 -0.595", "F -0.450 1.702 1.716", "C 1.010 2.909 0.046", "O -1.220 -0.068 -2.528", "P -1.015 -0.826 -1.268", "O 0.149 -1.870 -1.402", "O -2.310 -1.590 -0.833", "O -0.686 0.113 -0.058", "O -1.795 -2.954 1.318", "O 0.969 -2.519 1.019", "O -0.727 2.476 -1.871", "H 1.139 0.283 2.652", "H 1.674 3.190 -0.785", "H 1.743 2.689 0.854", "H 0.424 3.753 0.431", "H -0.921 1.558 -2.224", "H 0.515 -2.213 -0.526", "H -2.185 -2.160 0.005", "H -0.812 -2.906 1.341", "H -2.005 -3.899 1.250", "H 1.673 -3.171 1.155", "H 1.298 -1.670 1.393", "H 0.113 2.479 -0.836", "H -0.289 2.961 -2.591"], "the products' complex": ["O -0.479 -1.238 -0.723", "Si -0.700 -1.617 0.813", "F -2.236 -1.921 1.082", "F 0.090 -2.946 1.200", "C -3.120 1.232 0.137", "O 0.459 1.914 1.456", "P 0.849 0.612 2.234", "O -0.291 -0.450 1.857", "O 2.172 0.034 1.650", "O 0.892 0.822 3.690", "O 1.680 -2.006 -1.999", "O 0.148 1.540 -1.114", "O 2.659 0.335 -0.814", "H 0.318 -1.572 -1.240", "H -2.330 1.255 0.899", "H -4.054 0.863 0.586", "H -3.275 2.248 -0.255", "H 0.316 1.827 0.457", "H 2.457 -0.518 -1.258", "H -0.309 0.678 -1.183", "H -2.819 0.567 -0.684", "H 1.622 -2.035 -2.968", "H -0.377 2.174 -1.627", "H 1.926 0.923 -1.096", "H 2.026 -2.874 -1.733", "H 2.377 0.154 0.632"]}, "run_times": ["search by a learned potential (OrbMol-v2) plus a model of solvation (26 atoms): 1,275 s on 32 vCPUs (Intel Xeon).", "convergence of saddles, with the descents to their ends, by B3LYP-D4 in C-PCM water, in PySCF, 4 runs (26 atoms): 596 to 1,247 s each on 8 vCPUs (AMD EPYC).", "relaxation of the lowest candidates by B3LYP-D4 in C-PCM water, in PySCF, 4 runs (26 atoms): 43 to 615 s each on 8 vCPUs (AMD EPYC, Intel Xeon).", "vibrations by B3LYP-D4 in C-PCM water, in PySCF, 7 runs (12 to 26 atoms): 139 to 1,382 s each on 16 vCPUs (AMD EPYC, Intel Xeon).", "def2-TZVPD single points in PySCF, in four functionals in SMD water, and in ωB97M-V also in C-PCM and a vacuum, 6 runs (26 atoms): 400 to 980 s each on 8 vCPUs (AMD EPYC, Intel Xeon).", "search by a learned potential (OrbMol-v2) plus a model of solvation, 3 runs (5 to 9 atoms): 12 to 171 s each on 4 vCPUs (AMD EPYC).", "relaxation of the lowest candidates by B3LYP-D4 in C-PCM water, in PySCF, 5 runs (5 to 17 atoms): 18 to 276 s each on 4 vCPUs (AMD EPYC, Intel Xeon).", "vibrations by B3LYP-D4 in C-PCM water, in PySCF, 3 runs (5 to 9 atoms): 10 to 100 s each on 4 vCPUs (AMD EPYC).", "search by a learned potential (OrbMol-v2) plus a model of solvation, 2 runs (12 to 17 atoms): 117 to 428 s each on 16 vCPUs (AMD EPYC, Intel Xeon).", "def2-TZVPD single points in PySCF, in four functionals in SMD water, and in ωB97M-V also in C-PCM and a vacuum, 5 runs (5 to 17 atoms): 22 to 246 s each on 4 vCPUs (AMD EPYC, Intel Xeon)."]}